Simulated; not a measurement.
{"formula": "K3AgCd2F9", "space_group": "P-3m1", "property": "band gap", "method": {"name": "HSE06, without phonons or spin–orbit coupling", "program": "dft", "known_error": "We have no test on such magnets, and in our tests on 44 magnetic insulators of 3d metals HSE06 missed the measured gap by 0.7 eV on average."}, "notes": ["The least direct gap is taken within one spin.", "HSE06's band edges were sought on its k-mesh, at points where the ground state's bands lie at or near their edges, and where its own levels pointed to a narrower gap. So a place that symmetry doesn't fix is usually taken from those bands, and is only rough.", "Coordinates of k are in the reciprocal axes of the conventional cell.", "The remaining notes are on the crystal's structure and ground state.", "Without a U, r²SCAN can turn an insulating oxide or halide with moments into a metal.", "r²SCAN can give a metal moments that are too large, or that the real one lacks, and can choose the wrong order."], "caution": "Some of these results are doubtful; see the notes after them.", "structure": {"cell": {"a": 6.175, "c": 7.588}, "sites": [["K", "1a", 0, 0, 0], ["K", "2d", "1/3", "2/3", 0.3474], ["Ag", "1b", 0, 0, 0.5], ["Cd", "2d", "1/3", "2/3", 0.8342], ["F", "3e", 0.5, 0, 0], ["F", "6i", 0.1685, 0.8315, 0.6641]], "relaxed_in": "r²SCAN", "starting_structure": "a calculated one from the Alexandria database"}, "values": {"band_gap_eV": 1.17, "gap_type": "indirect", "valence_top_at": "A", "conduction_bottom_at": "L", "least_direct_gap_eV": 1.43, "least_direct_gap_at": "near k = (0.22, 0.17, 0.39)", "sizes_of_the_largest_moments_within_atomic_spheres_μB": {"Ag": 0.64}}, "ground_state": {"method": "r²SCAN", "program": "dft", "energy_above_hull_meV_per_atom": 47, "band_gap_eV": 0.0, "magnetic_order": "ferromagnetic", "kind_of_order_is_decided_in_this_method": false}, "notes_on_the_results": {"notes": ["Both edges belong to the minority spin.", "HSE06's state is the lower of two that were found with the d or f orbitals filled differently, by 18 meV per atom.", "The structure was relaxed as a metal's, since r²SCAN leaves it no gap.", "The remaining notes are on the crystal's structure and ground state.", "The magnetic order is undecided, since the lowest states are too close to rank with confidence.", "The Ag ions lie on a symmetry axis and, by a rough count from the net moment, may have their d level partly filled. Uniform strains that split it led to no clearly lower state, but no run started from a Jahn–Teller distortion that alternates from ion to ion. So r²SCAN could have missed a gap that needs such a distortion, or an order of the orbitals or charges.", "The ground state's Fermi level lies about 0.2 eV below a gap of about 2.6 eV, with 1 hole between them for every 15 atoms."]}, "run_times": {"this_property": ["HSE06 single point with band energies (15 atoms, 72 k-points, bands at 3 k-points, spin-polarised): 3.5 min on 16 vCPUs (Intel Xeon).", "PBEsol+U single point, 3 runs (15 atoms, 18 k-points, spin-polarised): 12 to 94 s each on 4 vCPUs (Intel Xeon), summing to 3.0 min.", "PBEsol+U search for the lowest filling of the orbitals (15 atoms, 18 k-points, spin-polarised, light settings): 2.2 min on 4 vCPUs (Intel Xeon).", "PBEsol+U single point, 3 runs (15 atoms, 18 k-points, spin-polarised): 12 to 15 s each on 4 vCPUs (Intel Xeon), summing to 40 s.", "HSE06 single point with band energies, 2 runs (15 atoms, 72 k-points, spin-polarised): 79 s (bands at 3 k-points) and 90 s (bands at 14 k-points) on 32 vCPUs (Intel Xeon).", "Together these used 2.8 vCPU-hours."]}}